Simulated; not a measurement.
{"series": "On CdF₂(111), one Cd atom takes one Cl after another", "what_changes": "their number", "about": "These values are gathered from the members' own records, and the series may have further members that aren't given here. A pair of members is compared in the methods that have both. The methods disagree on it if two put it in opposite orders, each by more than any stated margin, and it's otherwise too close to tell if one is within that margin. Signs are counted likewise. A percentage is null where the mean size is within the margin. Agreement between methods doesn't show that they're right.", "quantities": [{"quantity": "the energy to take up the last ligand from its acid, in eV", "methods_and_checks": ["A model of a step in thermal atomic layer etching. Materials and reagents are varied systematically, so this pair needn't be a known or workable etch. Each value is the energy of its equation's right side less the left, so a large positive one is a very unfavourable step. What isn't in square brackets is a gas. Each gas is the one written molecule, though some would condense or form dimers, as those of Al and Ga do strongly. Plane-wave PAW DFT, with no zero-point terms. Learned potentials proposed the structures, r²SCAN+rVV10 converged them, and any other method is a single point on those. RPBE has no dispersion term, so can put a state that dispersion binds, as it does a large adsorbed molecule, far too high. This sort missed our check against the temperatures at which chlorosilanes and TiCl₄ begin to etch fluoride powders, which tests only an order. Over 17 cases, the energy of an atom's whole removal from one flat face in r²SCAN+rVV10 put 28 of 38 like pairs (74%) in the measured order, where the mark was 75% and chance gives 50%. Those cases rest on seven slabs, and no other ligand or sort of surface was tested. With two or more ligands on the atom, one search alone can miss a far lower form. "], "members": [{"member": "1", "note": "[surface] + HCl → [Cd with 1 Cl] + HF.", "r²SCAN+rVV10": -0.76, "HSE06-D3(BJ)": -0.91, "rev-vdW-DF2": -0.73, "RPBE": -0.52, "ωB97M-V": -0.76}, {"member": "2", "note": "[Cd with 1 Cl] + HCl → [Cd with 2 Cl] + HF.", "r²SCAN+rVV10": -0.71, "HSE06-D3(BJ)": -0.86, "rev-vdW-DF2": -0.69, "RPBE": -0.48, "ωB97M-V": -0.72}], "agreement": {"margin": 0.03, "all methods but RPBE": {"on_each_member's_sign": {"agree": 2, "disagree": 0}, "on_each_pair's_order": {"agree": 1, "disagree": 0}}, "all methods": {"on_each_member's_sign": {"agree": 2, "disagree": 0}, "on_each_pair's_order": {"agree": 1, "disagree": 0}}, "HSE06-D3(BJ) against r²SCAN+rVV10": {"on_each_member's_sign": {"agree": 2, "disagree": 0}, "on_each_pair's_order": {"agree": 1, "disagree": 0}, "mean_difference": -0.15, "mean_absolute_difference_as_percent_of_the_mean_size": 20.4, "mean_absolute_difference_in_changes_between_members_as_percent_of_their_mean_size": 0.0}, "rev-vdW-DF2 against r²SCAN+rVV10": {"on_each_member's_sign": {"agree": 2, "disagree": 0}, "on_each_pair's_order": {"agree": 1, "disagree": 0}, "mean_difference": 0.025, "mean_absolute_difference_as_percent_of_the_mean_size": 3.4, "mean_absolute_difference_in_changes_between_members_as_percent_of_their_mean_size": 20.0}, "ωB97M-V against r²SCAN+rVV10": {"on_each_member's_sign": {"agree": 2, "disagree": 0}, "on_each_pair's_order": {"agree": 1, "disagree": 0}, "mean_difference": -0.005, "mean_absolute_difference_as_percent_of_the_mean_size": 0.7, "mean_absolute_difference_in_changes_between_members_as_percent_of_their_mean_size": 20.0}, "RPBE against r²SCAN+rVV10": {"on_each_member's_sign": {"agree": 2, "disagree": 0}, "on_each_pair's_order": {"agree": 1, "disagree": 0}, "mean_difference": 0.235, "mean_absolute_difference_as_percent_of_the_mean_size": 32.0, "mean_absolute_difference_in_changes_between_members_as_percent_of_their_mean_size": 20.0}}}, {"quantity": "the energy for the atom to leave with its ligands, in eV", "methods_and_checks": ["A model of a step in thermal atomic layer etching. Materials and reagents are varied systematically, so this pair needn't be a known or workable etch. Each value is the energy of its equation's right side less the left, so a large positive one is a very unfavourable step. What isn't in square brackets is a gas. Each gas is the one written molecule, though some would condense or form dimers, as those of Al and Ga do strongly. Plane-wave PAW DFT, with no zero-point terms. Learned potentials proposed the structures, r²SCAN+rVV10 converged them, and any other method is a single point on those. RPBE has no dispersion term, so can put a state that dispersion binds, as it does a large adsorbed molecule, far too high. This sort missed our check against the temperatures at which chlorosilanes and TiCl₄ begin to etch fluoride powders, which tests only an order. Over 17 cases, the energy of an atom's whole removal from one flat face in r²SCAN+rVV10 put 28 of 38 like pairs (74%) in the measured order, where the mark was 75% and chance gives 50%. Those cases rest on seven slabs, and no other ligand or sort of surface was tested. With two or more ligands on the atom, one search alone can miss a far lower form. "], "members": [{"member": "1", "note": "[Cd with 1 Cl] → [vacancy] + CdFCl.", "r²SCAN+rVV10": 4.71, "HSE06-D3(BJ)": 4.2, "rev-vdW-DF2": 3.72, "RPBE": 2.16, "ωB97M-V": 4.61}, {"member": "2", "note": "[Cd with 2 Cl] → [vacancy] + CdCl₂.", "r²SCAN+rVV10": 4.61, "HSE06-D3(BJ)": 4.15, "rev-vdW-DF2": 3.65, "RPBE": 1.89, "ωB97M-V": 4.47}], "agreement": {"margin": 0.03, "all methods but RPBE": {"on_each_member's_sign": {"agree": 2, "disagree": 0}, "on_each_pair's_order": {"agree": 1, "disagree": 0}}, "all methods": {"on_each_member's_sign": {"agree": 2, "disagree": 0}, "on_each_pair's_order": {"agree": 1, "disagree": 0}}, "HSE06-D3(BJ) against r²SCAN+rVV10": {"on_each_member's_sign": {"agree": 2, "disagree": 0}, "on_each_pair's_order": {"agree": 1, "disagree": 0}, "mean_difference": -0.485, "mean_absolute_difference_as_percent_of_the_mean_size": 10.4, "mean_absolute_difference_in_changes_between_members_as_percent_of_their_mean_size": 50.0}, "rev-vdW-DF2 against r²SCAN+rVV10": {"on_each_member's_sign": {"agree": 2, "disagree": 0}, "on_each_pair's_order": {"agree": 1, "disagree": 0}, "mean_difference": -0.975, "mean_absolute_difference_as_percent_of_the_mean_size": 20.9, "mean_absolute_difference_in_changes_between_members_as_percent_of_their_mean_size": 30.0}, "ωB97M-V against r²SCAN+rVV10": {"on_each_member's_sign": {"agree": 2, "disagree": 0}, "on_each_pair's_order": {"agree": 1, "disagree": 0}, "mean_difference": -0.12, "mean_absolute_difference_as_percent_of_the_mean_size": 2.6, "mean_absolute_difference_in_changes_between_members_as_percent_of_their_mean_size": 40.0}, "RPBE against r²SCAN+rVV10": {"on_each_member's_sign": {"agree": 2, "disagree": 0}, "on_each_pair's_order": {"agree": 1, "disagree": 0}, "mean_difference": -2.64, "mean_absolute_difference_as_percent_of_the_mean_size": 56.5, "mean_absolute_difference_in_changes_between_members_as_percent_of_their_mean_size": 170.0}}}, {"quantity": "the energy of the whole removal from this site, in eV", "methods_and_checks": ["A model of a step in thermal atomic layer etching. Materials and reagents are varied systematically, so this pair needn't be a known or workable etch. Each value is the energy of its equation's right side less the left, so a large positive one is a very unfavourable step. What isn't in square brackets is a gas. Each gas is the one written molecule, though some would condense or form dimers, as those of Al and Ga do strongly. Plane-wave PAW DFT, with no zero-point terms. Learned potentials proposed the structures, r²SCAN+rVV10 converged them, and any other method is a single point on those. RPBE has no dispersion term, so can put a state that dispersion binds, as it does a large adsorbed molecule, far too high. This sort missed our check against the temperatures at which chlorosilanes and TiCl₄ begin to etch fluoride powders, which tests only an order. Over 17 cases, the energy of an atom's whole removal from one flat face in r²SCAN+rVV10 put 28 of 38 like pairs (74%) in the measured order, where the mark was 75% and chance gives 50%. Those cases rest on seven slabs, and no other ligand or sort of surface was tested. With two or more ligands on the atom, one search alone can miss a far lower form. "], "members": [{"member": "1", "note": "[surface] + HCl → [vacancy] + CdFCl + HF.", "r²SCAN+rVV10": 3.94, "HSE06-D3(BJ)": 3.29, "rev-vdW-DF2": 2.99, "RPBE": 1.64, "ωB97M-V": 3.84}, {"member": "2", "note": "[surface] + 2 HCl → [vacancy] + CdCl₂ + 2 HF.", "r²SCAN+rVV10": 3.13, "HSE06-D3(BJ)": 2.38, "rev-vdW-DF2": 2.23, "RPBE": 0.9, "ωB97M-V": 2.99}], "agreement": {"margin": 0.03, "all methods but RPBE": {"on_each_member's_sign": {"agree": 2, "disagree": 0}, "on_each_pair's_order": {"agree": 1, "disagree": 0}}, "all methods": {"on_each_member's_sign": {"agree": 2, "disagree": 0}, "on_each_pair's_order": {"agree": 1, "disagree": 0}}, "HSE06-D3(BJ) against r²SCAN+rVV10": {"on_each_member's_sign": {"agree": 2, "disagree": 0}, "on_each_pair's_order": {"agree": 1, "disagree": 0}, "mean_difference": -0.7, "mean_absolute_difference_as_percent_of_the_mean_size": 19.8, "mean_absolute_difference_in_changes_between_members_as_percent_of_their_mean_size": 12.3}, "rev-vdW-DF2 against r²SCAN+rVV10": {"on_each_member's_sign": {"agree": 2, "disagree": 0}, "on_each_pair's_order": {"agree": 1, "disagree": 0}, "mean_difference": -0.925, "mean_absolute_difference_as_percent_of_the_mean_size": 26.2, "mean_absolute_difference_in_changes_between_members_as_percent_of_their_mean_size": 6.2}, "ωB97M-V against r²SCAN+rVV10": {"on_each_member's_sign": {"agree": 2, "disagree": 0}, "on_each_pair's_order": {"agree": 1, "disagree": 0}, "mean_difference": -0.12, "mean_absolute_difference_as_percent_of_the_mean_size": 3.4, "mean_absolute_difference_in_changes_between_members_as_percent_of_their_mean_size": 4.9}, "RPBE against r²SCAN+rVV10": {"on_each_member's_sign": {"agree": 2, "disagree": 0}, "on_each_pair's_order": {"agree": 1, "disagree": 0}, "mean_difference": -2.26, "mean_absolute_difference_as_percent_of_the_mean_size": 64.1, "mean_absolute_difference_in_changes_between_members_as_percent_of_their_mean_size": 8.6}}}, {"quantity": "the energy of the whole removal from the bulk crystal, in eV", "methods_and_checks": ["A model of a step in thermal atomic layer etching. Materials and reagents are varied systematically, so this pair needn't be a known or workable etch. Each value is the energy of its equation's right side less the left, so a large positive one is a very unfavourable step. What isn't in square brackets is a gas. Each gas is the one written molecule, though some would condense or form dimers, as those of Al and Ga do strongly. Plane-wave PAW DFT, with no zero-point terms. Learned potentials proposed the structures, r²SCAN+rVV10 converged them, and any other method is a single point on those. RPBE has no dispersion term, so can put a state that dispersion binds, as it does a large adsorbed molecule, far too high. This sort missed our check against the temperatures at which chlorosilanes and TiCl₄ begin to etch fluoride powders, which tests only an order. Over 17 cases, the energy of an atom's whole removal from one flat face in r²SCAN+rVV10 put 28 of 38 like pairs (74%) in the measured order, where the mark was 75% and chance gives 50%. Those cases rest on seven slabs, and no other ligand or sort of surface was tested. With two or more ligands on the atom, one search alone can miss a far lower form. "], "members": [{"member": "1", "note": "[Cd's share of the crystal] + HCl → CdFCl + HF.", "r²SCAN+rVV10": 2.47, "HSE06-D3(BJ)": 2.02, "rev-vdW-DF2": 1.74, "RPBE": 0.73, "ωB97M-V": 2.33}, {"member": "2", "note": "[Cd's share of the crystal] + 2 HCl → CdCl₂ + 2 HF.", "r²SCAN+rVV10": 1.65, "HSE06-D3(BJ)": 1.11, "rev-vdW-DF2": 0.98, "RPBE": -0.01, "ωB97M-V": 1.47}], "agreement": {"margin": 0.03, "all methods but RPBE": {"on_each_member's_sign": {"agree": 2, "disagree": 0}, "on_each_pair's_order": {"agree": 1, "disagree": 0}}, "all methods": {"on_each_member's_sign": {"agree": 1, "disagree": 0, "too_close_to_tell": 1}, "on_each_pair's_order": {"agree": 1, "disagree": 0}}, "HSE06-D3(BJ) against r²SCAN+rVV10": {"on_each_member's_sign": {"agree": 2, "disagree": 0}, "on_each_pair's_order": {"agree": 1, "disagree": 0}, "mean_difference": -0.495, "mean_absolute_difference_as_percent_of_the_mean_size": 24.0, "mean_absolute_difference_in_changes_between_members_as_percent_of_their_mean_size": 11.0}, "rev-vdW-DF2 against r²SCAN+rVV10": {"on_each_member's_sign": {"agree": 2, "disagree": 0}, "on_each_pair's_order": {"agree": 1, "disagree": 0}, "mean_difference": -0.7, "mean_absolute_difference_as_percent_of_the_mean_size": 34.0, "mean_absolute_difference_in_changes_between_members_as_percent_of_their_mean_size": 7.3}, "ωB97M-V against r²SCAN+rVV10": {"on_each_member's_sign": {"agree": 2, "disagree": 0}, "on_each_pair's_order": {"agree": 1, "disagree": 0}, "mean_difference": -0.16, "mean_absolute_difference_as_percent_of_the_mean_size": 7.8, "mean_absolute_difference_in_changes_between_members_as_percent_of_their_mean_size": 4.9}, "RPBE against r²SCAN+rVV10": {"on_each_member's_sign": {"agree": 1, "disagree": 0, "too_close_to_tell": 1}, "on_each_pair's_order": {"agree": 1, "disagree": 0}, "mean_difference": -1.7, "mean_absolute_difference_as_percent_of_the_mean_size": 82.5, "mean_absolute_difference_in_changes_between_members_as_percent_of_their_mean_size": 9.8}}}, {"quantity": "the energy to take up the last ligand from another reagent, in eV", "methods_and_checks": ["A model of a step in thermal atomic layer etching. Materials and reagents are varied systematically, so this pair needn't be a known or workable etch. Each value is the energy of its equation's right side less the left, so a large positive one is a very unfavourable step. What isn't in square brackets is a gas. Each gas is the one written molecule, though some would condense or form dimers, as those of Al and Ga do strongly. Plane-wave PAW DFT, with no zero-point terms. Learned potentials proposed the structures, r²SCAN+rVV10 converged them, and any other method is a single point on those. RPBE has no dispersion term, so can put a state that dispersion binds, as it does a large adsorbed molecule, far too high. This sort missed our check against the temperatures at which chlorosilanes and TiCl₄ begin to etch fluoride powders, which tests only an order. Over 17 cases, the energy of an atom's whole removal from one flat face in r²SCAN+rVV10 put 28 of 38 like pairs (74%) in the measured order, where the mark was 75% and chance gives 50%. Those cases rest on seven slabs, and no other ligand or sort of surface was tested. With two or more ligands on the atom, one search alone can miss a far lower form. "], "members": [{"member": "1", "note": "[surface] + SiCl₄ → [Cd with 1 Cl] + SiFCl₃.", "r²SCAN+rVV10": -1.31, "HSE06-D3(BJ)": -1.34, "rev-vdW-DF2": -1.21, "RPBE": -0.98, "ωB97M-V": -1.29}, {"member": "2", "note": "[Cd with 1 Cl] + SiCl₄ → [Cd with 2 Cl] + SiFCl₃.", "r²SCAN+rVV10": -1.26, "HSE06-D3(BJ)": -1.3, "rev-vdW-DF2": -1.17, "RPBE": -0.94, "ωB97M-V": -1.24}], "agreement": {"margin": 0.03, "all methods but RPBE": {"on_each_member's_sign": {"agree": 2, "disagree": 0}, "on_each_pair's_order": {"agree": 1, "disagree": 0}}, "all methods": {"on_each_member's_sign": {"agree": 2, "disagree": 0}, "on_each_pair's_order": {"agree": 1, "disagree": 0}}, "HSE06-D3(BJ) against r²SCAN+rVV10": {"on_each_member's_sign": {"agree": 2, "disagree": 0}, "on_each_pair's_order": {"agree": 1, "disagree": 0}, "mean_difference": -0.035, "mean_absolute_difference_as_percent_of_the_mean_size": 2.7, "mean_absolute_difference_in_changes_between_members_as_percent_of_their_mean_size": 20.0}, "rev-vdW-DF2 against r²SCAN+rVV10": {"on_each_member's_sign": {"agree": 2, "disagree": 0}, "on_each_pair's_order": {"agree": 1, "disagree": 0}, "mean_difference": 0.095, "mean_absolute_difference_as_percent_of_the_mean_size": 7.4, "mean_absolute_difference_in_changes_between_members_as_percent_of_their_mean_size": 20.0}, "ωB97M-V against r²SCAN+rVV10": {"on_each_member's_sign": {"agree": 2, "disagree": 0}, "on_each_pair's_order": {"agree": 1, "disagree": 0}, "mean_difference": 0.02, "mean_absolute_difference_as_percent_of_the_mean_size": 1.6, "mean_absolute_difference_in_changes_between_members_as_percent_of_their_mean_size": 0.0}, "RPBE against r²SCAN+rVV10": {"on_each_member's_sign": {"agree": 2, "disagree": 0}, "on_each_pair's_order": {"agree": 1, "disagree": 0}, "mean_difference": 0.325, "mean_absolute_difference_as_percent_of_the_mean_size": 25.3, "mean_absolute_difference_in_changes_between_members_as_percent_of_their_mean_size": 20.0}}}, {"quantity": "the energy of the whole removal from this site by that reagent, in eV", "methods_and_checks": ["A model of a step in thermal atomic layer etching. Materials and reagents are varied systematically, so this pair needn't be a known or workable etch. Each value is the energy of its equation's right side less the left, so a large positive one is a very unfavourable step. What isn't in square brackets is a gas. Each gas is the one written molecule, though some would condense or form dimers, as those of Al and Ga do strongly. Plane-wave PAW DFT, with no zero-point terms. Learned potentials proposed the structures, r²SCAN+rVV10 converged them, and any other method is a single point on those. RPBE has no dispersion term, so can put a state that dispersion binds, as it does a large adsorbed molecule, far too high. This sort missed our check against the temperatures at which chlorosilanes and TiCl₄ begin to etch fluoride powders, which tests only an order. Over 17 cases, the energy of an atom's whole removal from one flat face in r²SCAN+rVV10 put 28 of 38 like pairs (74%) in the measured order, where the mark was 75% and chance gives 50%. Those cases rest on seven slabs, and no other ligand or sort of surface was tested. With two or more ligands on the atom, one search alone can miss a far lower form. "], "members": [{"member": "1", "note": "[surface] + SiCl₄ → [vacancy] + CdFCl + SiFCl₃.", "r²SCAN+rVV10": 3.4, "HSE06-D3(BJ)": 2.85, "rev-vdW-DF2": 2.51, "RPBE": 1.18, "ωB97M-V": 3.32}, {"member": "2", "note": "[surface] + 2 SiCl₄ → [vacancy] + CdCl₂ + 2 SiFCl₃.", "r²SCAN+rVV10": 2.04, "HSE06-D3(BJ)": 1.51, "rev-vdW-DF2": 1.27, "RPBE": -0.03, "ωB97M-V": 1.94}], "agreement": {"margin": 0.03, "all methods but RPBE": {"on_each_member's_sign": {"agree": 2, "disagree": 0}, "on_each_pair's_order": {"agree": 1, "disagree": 0}}, "all methods": {"on_each_member's_sign": {"agree": 1, "disagree": 0, "too_close_to_tell": 1}, "on_each_pair's_order": {"agree": 1, "disagree": 0}}, "HSE06-D3(BJ) against r²SCAN+rVV10": {"on_each_member's_sign": {"agree": 2, "disagree": 0}, "on_each_pair's_order": {"agree": 1, "disagree": 0}, "mean_difference": -0.54, "mean_absolute_difference_as_percent_of_the_mean_size": 19.9, "mean_absolute_difference_in_changes_between_members_as_percent_of_their_mean_size": 1.5}, "rev-vdW-DF2 against r²SCAN+rVV10": {"on_each_member's_sign": {"agree": 2, "disagree": 0}, "on_each_pair's_order": {"agree": 1, "disagree": 0}, "mean_difference": -0.83, "mean_absolute_difference_as_percent_of_the_mean_size": 30.5, "mean_absolute_difference_in_changes_between_members_as_percent_of_their_mean_size": 8.8}, "ωB97M-V against r²SCAN+rVV10": {"on_each_member's_sign": {"agree": 2, "disagree": 0}, "on_each_pair's_order": {"agree": 1, "disagree": 0}, "mean_difference": -0.09, "mean_absolute_difference_as_percent_of_the_mean_size": 3.3, "mean_absolute_difference_in_changes_between_members_as_percent_of_their_mean_size": 1.5}, "RPBE against r²SCAN+rVV10": {"on_each_member's_sign": {"agree": 1, "disagree": 0, "too_close_to_tell": 1}, "on_each_pair's_order": {"agree": 1, "disagree": 0}, "mean_difference": -2.14, "mean_absolute_difference_as_percent_of_the_mean_size": 78.9, "mean_absolute_difference_in_changes_between_members_as_percent_of_their_mean_size": 11.0}}}]}